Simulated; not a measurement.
{"formula": "Pt2Ag8Au", "space_group": "C2/m", "property": "optical response and colour of a metal", "method": {"name": "r²SCAN", "program": "dft", "known_error": "In our tests on 21 metals, its reflectance near 633 nm missed the measured one by 4 percentage points in the median, but by 19 to 28 in copper, TiN and AuAl₂, and in an earlier test by 38 in VN."}, "notes": ["The spectrum is that of independent particles, without local fields or spin–orbit coupling. The free electrons' damping isn't calculated, but taken as 0.1 eV. The transitions between bands are smeared by 0.1 eV, and their lifetimes, which would smooth peaks and dips, are left out.", "A reflectance is a flat surface's at normal incidence, and the colour is that of its mirror reflection in daylight. They and ε are means over polarisations. The film is free-standing and has that mean ε, and the sunlight is AM1.5G. The sphere is far smaller than the wavelength, and a value for a range is a mean over photon energy.", "r²SCAN puts the filled d bands of Ag too high, so any transitions from them begin too low, in a true metal by some tenths of an eV.", "The lowest plasmon is taken as the first energy at which ε₁ rises through zero with an ε₂ under 2, or under 5 if that zero is sharp."], "structure": {"cell": {"a": 14.686, "b": 4.08, "c": 6.387, "beta": 104.61}, "sites": [["Pt", "4i", 0.2716, 0, 0.369], ["Ag", "4i", 0.0927, 0, 0.4583], ["Ag", "4i", 0.184, 0, 0.9105], ["Ag", "4i", 0.3626, 0, 0.8136], ["Ag", "4i", 0.4519, 0, 0.2721], ["Au", "2a", 0, 0, 0]], "relaxed_in": "r²SCAN", "starting_structure": "a calculated one from the Alexandria database"}, "values": {"unscreened_plasma_energy_of_free_electrons_eV": 6.14, "least_unscreened_plasma_energy_over_polarisations_eV": 6.02, "polarisation_of_plasmon_and_onset": "none, as they are those of the mean ε", "lowest_plasmon_eV": null, "interband_onset_eV": null, "reflectance_percent": {"450 nm": 55, "550 nm": 62, "633 nm": 68, "650 nm": 68}, "permittivity_at_633_nm": {"ε1": -11, "ε2": 12}, "interband_ε2": {"0.5 eV": 89, "0.75 eV": 39, "1 eV": 19, "1.25 eV": 15, "1.5 eV": 14, "2 eV": 11, "3 eV": 7.6, "5 eV": 4.5}, "plasmonic_quality_−ε1/ε2_at_633_nm": 0.88, "colour_CIELAB": {"L*": 83, "a*": 1, "b*": 7, "C*": 7}, "sunlight_absorbed_by_an_opaque_piece_percent": 28, "daylight_through_a_10_nm_film_percent": 35, "width_of_hyperbolic_range_eV": 0.0, "absorption_of_a_small_sphere_in_water_um2_per_um3": {"400 to 700 nm": 26, "700 to 1350 nm": 4.1}, "mean_interband_ε2_from_800_to_2500_nm": 29}, "ground_state": {"method": "r²SCAN", "program": "dft", "energy_above_hull_meV_per_atom": 24, "magnetic_order": "none"}, "notes_on_the_results": {"notes": ["The free electrons' plasma energy is 6.14 eV (6.2 along b, 6.2 at 42° from a and 6.0 at 27° from c). The mean ε₁ first rises through zero at 6.70 eV, but with an ε₂ of 3.0 that is too damped to count as a plasmon. With such a loss a zero counts only if its width is under a fifth of its energy, and this one's width is more than that energy. The mean ε has no plasmon up to 24 eV.", "The mean ε₂ of the transitions between bands is already over 1 at 0.3 eV, the lowest energy that is looked at, so no onset is given.", "At 633 nm, depending on the polarisation, the reflectance runs from 66 to 69%, a contrast of 2 points by the unrounded values.", "The absorption of a small sphere of it in water has no strong, clear peak between 0.5 and 5 eV, but rises to 89 μm² per μm³ by 5 eV. The sphere's plasmon needs ε₁ near −3.5 and a small ε₂.", "From 6.65 eV to 7.04 eV, ε₁ is negative for one polarisation and positive for another. But to count as hyperbolic it has to be larger in size than ε₂ in both, and no such range is 0.05 eV wide. Within that stretch it comes nearest at 6.92 eV, where ε is −0.04 + 3.0i at 11° from c and 0.10 + 3.0i along b."]}, "run_times": {"this_property": ["r²SCAN single point with independent-particle optics (11 atoms, 360 k-points, 180-point k-mesh for the optics, 171 bands, k·p interpolation between the k-points): 88 s on 16 vCPUs (Intel Xeon)."]}}